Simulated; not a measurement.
{"film": "amorphous In–Zn oxide (In:Zn = 5:1)", "defect": "one H in an oxygen vacancy", "method": "Plane-wave PAW DFT in VASP 6.6.1, with the potentials In_d, Ga_d_GW, Zn, O and H, at 450 eV, in a periodic amorphous cell of about 72 metal atoms, made self-consistent at the one k-point (¼, ¼, ¼). Each run begins with a rough one in PBEsol, which in a charged cell gives a BRMIX warning, as it starts from neutral atoms. Every run is a single point at a structure that r²SCAN relaxed in our DFT code, in a cell that a learned potential had quenched. A defect's structure is a minimum from a search about one site. It needn't be the lowest there, nor its charge the stable one. The cell has one defect for about 100 O, and a uniform background cancels any charge. Its O are matched to the perfect film's by the least movement, which also names any vacant site, and a distance from the defect is from the nearest of that site and its H. r²SCAN and LAK are meta-GGAs, and HSE06 is a screened hybrid. A quadrupole coupling, as NMR sees it, is C_Q = eQV_zz/h, where V_zz is the largest principal value in size of the electric field gradient at the nucleus, with the atoms at rest and no spin. η is that tensor's asymmetry, from 0 to 1, and near 1 the sign of C_Q means little. Q is 2.85783 for ²H, −25.58 for ¹⁷O, 772 for ¹¹⁵In, 107 for ⁷¹Ga and 122 for ⁶⁷Zn, in mb (Pyykkö, Mol. Phys. 116, 1328, 2018), the last good to 8%. The cores are frozen, so their polarisation is left out. The atoms described are any H, any hydroxyl's O, the nearest metal to any H on metal and, where electrons are trapped, the nearby metal or pair of metals whose spheres gain most s electrons in r²SCAN. Beside an H, those must also match the metals that hold the electrons in our DFT code. If that leaves no O or no metal, the most changed one is added, which is that within 4 Å whose 1s level the defect moves most, up or down. In, Ga and Zn count as bonded to O within 2.65, 2.35 and 2.5 Å, and to H within 2.45, 2.2 and 2.25, and H to O within 1.3.", "film's_making": "The film is modelled by 7 cubic, periodic and stoichiometric cells of 174 atoms, with no surface and no hydrogen of their own. A learned potential cooled each from a melt, at 30 K/ps from 1,900 to 700 K, at no pressure. Most compositions were cooled more slowly, but those like this one then tend to crystallise. 1 more of this film's cells was dropped for beginning to crystallise. r²SCAN relaxed the cells to zero pressure, though a cube keeps a shear stress of about 1 GPa, and aged them: it put a vacancy (neutral, and +2) or a proton at each O, or a hydride beside each metal atom, relaxed, undid that and relaxed again, and kept any form that was over 0.04 eV lower with no O–O or metal–metal bond. A wider search can still find lower ones. A sputtered or ALD film isn't made so, and its structure may differ.", "known_errors": "Against PySCF's r²SCAN with all electrons in 11 small molecules, the gradients at In, Ga and Zn were on average 10 to 12% too small with the usual potentials, and 2 to 4% with semicore ones, which free the next s and p shells. With either they were about 4% too small at O, and 3% too large at H. In four cells of amorphous InGaZnO₄, semicore potentials raised In's by 10%, Ga's by 9% and Zn's by 4%. No value here is corrected for that. In five defects' cells with the usual potentials, a cutoff of 600 eV or four k-points moved an element's in r²SCAN by under 1% on average. No larger cell was tried, and no second code has repeated a film.", "lab_check": "Against seven measured couplings of Zn, Ga and O in crystalline oxides and hydroxides, r²SCAN's median miss was 20%, which misses our bar of 15%, LAK's 20% and HSE06's 18%. r²SCAN's were 20 to 26% too small at three Ga, 43% at the one Zn, and up to 17% too large at three O. With semicore potentials, which we tried afterwards, its median miss was 18%. We found none at In or H, or in a film.", "series": "Quadrupole couplings: single H atoms in oxygen vacancies in amorphous In–Zn oxide (In:Zn = 5:1)", "cell": {"name": "cell 7, site 101", "atoms_with_no_defect": "In60 Zn12 O102", "side_Å": 13.26, "film's_density_g/cm³": 6.63}, "charge": "+1", "hydrogen_is": "H on metal", "metals_about_the_vacant_site_in_the_perfect_film": "In3", "atoms_within_4_Å_of_the_defect_or_described_below,_by_their_numbers_in_this_cell,_xyz_in_Å": "the vacant site: -0.33 0.63 0.14; H 173: 0.00 0.00 0.00; In 37: -1.64 -0.40 -0.83; In 32: 0.92 -0.11 1.70; In 22: -0.18 2.60 0.11; O 92: -1.97 1.72 -0.32; O 134: 1.26 1.93 1.61; O 86: 2.02 -1.54 0.74; O 95: -0.60 -2.21 -1.66; In 21: 1.42 -2.22 -1.03; O 123: 0.25 2.40 -2.10; O 100: -2.26 -2.04 0.65; O 115: -0.23 -1.28 2.89; O 153: 2.10 -0.76 -2.39; Zn 71: 1.71 1.29 -2.63; O 84: -1.90 0.15 -2.89; O 160: -3.79 -0.08 -0.77; O 91: -0.62 3.89 1.80; Zn 60: -1.43 -3.51 -0.31; O 93: 1.35 4.08 -0.22; In 42: -3.27 1.84 -2.16", "about_this_form": ["A wider search in r²SCAN has since found a lower form at this site and charge.", "The perfect film here is a lower form of the cell, to which the search for this defect led."], "nuclei": [{"nucleus": "²H of atom 173", "is": "an H on metal", "neighbours_(and_how_many_O_each_metal_has)": "In at 1.88 Å (5 O), In at 1.94 Å (4 O); nearest O at 2.64 and 2.65 Å", "C_Q_MHz": {"r²SCAN": 0.057, "LAK": 0.059, "HSE06": 0.058}, "η": {"r²SCAN": 0.07, "LAK": 0.08, "HSE06": 0.08}}, {"nucleus": "¹⁷O of atom 160", "is": "the most changed O within 4 Å", "neighbours_(and_how_many_O_each_metal_has)": "In at 2.12 Å (6 O), In at 2.17 Å (5 O), In at 2.17 Å (5 O), In at 2.43 Å (6 O)", "from_the_defect_Å": 3.64, "in_the_perfect_film": "In at 2.12 Å (5 O), In at 2.16 Å (5 O), In at 2.17 Å (5 O), In at 2.40 Å (6 O)", "moved_from_there_Å": 0.24, "in_the_perfect_film_in_r²SCAN": {"C_Q_MHz": 3.04, "η": 0.95}, "C_Q_MHz": {"r²SCAN": 2.97, "LAK": 2.77, "HSE06": 3.19}, "η": {"r²SCAN": 0.72, "LAK": 0.79, "HSE06": 0.66}}, {"nucleus": "¹¹⁵In of atom 37", "is": "the nearest metal to an H on metal", "neighbours": "O at 2.15, 2.17, 2.21, 2.25 and 2.30 Å; H at 1.88 Å; nearest metal In at 3.07 Å", "from_the_defect_Å": 1.88, "in_the_perfect_film": "O at 2.04, 2.11, 2.16, 2.17 and 2.22 Å; nearest metal Zn at 3.10 Å", "moved_from_there_Å": 0.16, "in_the_perfect_film_in_r²SCAN": {"C_Q_MHz": -91, "η": 0.33}, "C_Q_MHz": {"r²SCAN": -137, "LAK": -136, "HSE06": -142}, "η": {"r²SCAN": 0.34, "LAK": 0.33, "HSE06": 0.35}}], "other_atoms_within_4_Å": {"columns": "the atom (and its neighbours), its distance from the defect in Å, C_Q in MHz in the perfect film in r²SCAN, the same here in r²SCAN, LAK and HSE06, and η here in r²SCAN", "rows": ["In 32 (4 O and 1 H, was 5 O) 1.94 -152 -170 -169 -182 0.74", "In 22 (5 O) 1.98 127 -321 -317 -340 0.97", "O 92 (In3, was In4) 2.02 3.33 -3.75 -3.45 -4.03 0.61", "O 134 (In4) 2.52 2.96 -2.36 -2.11 -2.52 0.94", "O 86 (In3) 2.65 6.38 6.11 5.62 6.44 0.40", "O 95 (In3Zn) 2.83 2.55 2.64 2.51 2.79 0.38", "In 21 (5 O) 2.83 -171 -187 -187 -196 0.12", "O 123 (In3Zn) 2.91 -1.50 1.80 1.78 1.84 0.91", "O 100 (In3Zn) 3.11 0.89 1.05 1.00 1.09 0.31", "O 115 (In3) 3.16 5.73 5.72 5.21 6.03 0.31", "O 153 (In2Zn2) 3.28 2.25 2.12 1.94 2.30 0.76", "Zn 71 (4 O) 3.39 -23.4 -24.1 -24.2 -25.4 0.61", "O 84 (In4) 3.45 3.77 3.25 3.07 3.37 0.47", "O 91 (In3Zn) 3.67 2.51 2.10 1.98 2.19 0.54", "Zn 60 (4 O) 3.80 19.7 14.8 15.1 15.2 0.24", "O 93 (In3Zn) 3.85 -2.98 -2.27 -2.14 -2.42 0.64", "In 42 (6 O) 3.92 -248 -214 -210 -226 0.39"]}, "run_times": ["r²SCAN ground state, with core levels and field gradients, in VASP, 2 runs (174 atoms): 430 to 470 s each on 16 vCPUs (AMD EPYC, Intel Xeon).", "LAK ground state, with core levels and field gradients, in VASP (174 atoms): 855 s on 16 vCPUs (AMD EPYC).", "HSE06 ground state, with core levels and field gradients, in VASP (174 atoms): 1,783 s on 16 vCPUs (Intel Xeon)."]}